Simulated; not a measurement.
{"formula": "AcRe2O8Br", "space_group": "C2/m", "property": "orbital make-up of the electronic states", "method": {"name": "r²SCAN, with Löwdin's projections of the states", "program": "our DFT code", "known_error": "In our tests on 61 crystals, our DFT code and VASP agreed within 0.05 eV on a centre and 1 point on a share nine times in ten, but another choice of orbitals often changes a share by 10 to 60% of itself, and typically moves a centre by 0.1 eV, or by 0.3 for an early metal's d and 0.7 for a metal's p."}, "notes": ["Our DFT code projects the states on free atoms' orbitals, made orthogonal by Löwdin's method, and our own script averages over energy, so counts and shares are approximate.", "A shell's centre is the mean energy of the middle 80% of its filled states, over all its element's atoms, and its marks are the means around their 10% and 90% points. Its count includes its share of the bonds, so a formally empty shell has one too.", "What a shell has below the lowest energy that is counted, as in the 2s bands of N, O and F, is left out, so its count can be short.", "Energies are from the valence-band top, and states are counted down to −12 eV. A shell may have gaps between its marks, so its centre is a mean and needn't be a level. Weight in a distant band can pull a mark far out, and the centre too.", "The shares of the highest filled and the lowest empty state are means over any states that are degenerate with them. Those within 0.3 eV can differ, since a flatter band nearby can outweigh that state.", "The rest of the states lies in shells that aren't named, such as most elements' outer s, or in no orbital, as between the atoms. Most metals' empty p shells aren't projected on, so their neighbours' counts and shares take in part of that weight.", "The d shell of Ac is wide enough to take in part of the neighbours' states, so its weight in the filled states can be too high.", "The f shell of Ac is empty in the free atom, so its count is mixed in from other states, and its weight in the filled states depends much on the projection.", "These states are calculated without spin–orbit coupling, which would split Br 4p and Re 5d.", "The remaining notes are on the crystal's structure and ground state.", "The gap in r²SCAN is typically 20 to 30% too narrow, by our tests.", "With spin–orbit coupling a gap in r²SCAN is usually too narrow, so it needn't be nearer the real one than the gap without."], "structure": {"cell": {"a": 12.354, "b": 7.078, "c": 6.16, "beta": 94.33}, "sites": [["Ac", "2a", 0, 0, 0], ["Re", "4i", 0.3244, 0, 0.7763], ["O", "4i", 0.1997, 0, 0.8882], ["O", "4i", 0.3051, 0, 0.4999], ["O", "8j", 0.1029, 0.3003, 0.1383], ["Br", "2c", 0, 0, 0.5]], "relaxed_in": "r²SCAN", "starting_structure": "a calculated one from the Alexandria database"}, "values": {"filled_shells": {"Ac 6d": {"electrons_per_atom": 1.0, "centre_eV": -3.29, "lower_mark_eV": -5.8, "upper_mark_eV": -0.4}, "Ac 5f": {"electrons_per_atom": 0.4, "centre_eV": -2.59, "lower_mark_eV": -5.4, "upper_mark_eV": -0.1}, "Re 5d": {"electrons_per_atom": 3.8, "centre_eV": -5.22, "lower_mark_eV": -5.7, "upper_mark_eV": -4.9}, "O 2p": {"electrons_per_atom": 4.6, "centre_eV": -3.07, "lower_mark_eV": -5.4, "upper_mark_eV": -1.5}, "Br 4p": {"electrons_per_atom": 5.4, "centre_eV": -0.26, "lower_mark_eV": -1.5, "upper_mark_eV": 0.0}}, "shares_within_0.3_eV_of_the_valence_band_top_percent": {"Br 4p": 89, "O 2p": 5, "Ac 6d": 3, "Ac 5f": 2, "Re 5d": 1, "the rest": 1}, "shares_within_0.3_eV_of_the_conduction_band_bottom_percent": {"Re 5d": 48, "O 2p": 37, "Ac 6d": 10, "Ac 5f": 1, "Br 4p": 1, "the rest": 3}, "shares_of_the_highest_filled_state_percent": {"Br 4p": 90, "O 2p": 5, "Ac 5f": 3, "Re 5d": 1, "the rest": 1}, "shares_of_the_lowest_empty_state_percent": {"Re 5d": 47, "O 2p": 33, "Ac 6d": 16, "the rest": 3}}, "ground_state": {"method": "r²SCAN", "program": "our DFT code", "energy_above_hull_meV_per_atom": 20, "magnetic_order": "none"}, "run_times": {"this_property": ["Our DFT code, r²SCAN single point with density of states (12 atoms, 4×4×4 k-mesh, 9×9×9 k-mesh for the density of states): 30 s on 16 vCPUs (Intel Xeon)."]}}